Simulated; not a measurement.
{"material": "amorphous Hf₀.₈Mg₀.₂O₁.₈ on Si", "family": "amorphous insulators on silicon, germanium and other cubic channels", "design": {"channel": "Si", "host": "Hf", "guest": "Mg", "share": 0.2, "nitrogen": 0}, "what": "one cell of amorphous Hf₀.₈Mg₀.₂O₁.₈", "formula": "Hf28Mg7O63", "method": "Quenched from the melt with the learned potential PET-MAD, which also gave the vibrations, and relaxed with its cell in r²SCAN (our DFT code). The gap with vibrations is from one snapshot, so its difference from the gap at rest is noisy. A gap is at Γ. It passes over one filled level for every 20 anions, and up to as many empty ones that are spread over fewer than ten atoms. The optical permittivity is from r²SCAN in VASP.", "check_against_measurements": {"summary": "This method failed its check, against internal photoemission from one group on 12 channels and photoemission from seven groups on silicon. Between channels, a change in the insulator's conduction edge over the channel's valence edge was 0.68 eV off (root mean square), where 0.5 was allowed and predicting no change gives 0.70. A change of insulator was 0.69 eV off for electrons, against 0.64, and 0.87 for holes, against 0.92. Without silica, both were about twice as far off as predicting no change. Against internal photoemission, the conduction edges of insulators other than silica lay 0.5 eV too low on silicon, on average, and 0.5 eV too high on germanium. Barriers for holes were 0.7 eV too high on average, and Al₂O₃'s and HfO₂'s on silicon 0.9 to 2.3 eV too high. Nine of the alloy channels weren't compared, SiGe among them. The channel's gap, which the barrier for electrons subtracts, is unchecked, as are the density, the permittivity and the bonds.", "properties": {}}, "caveats": ["By our own rule, a cell is partly crystallised if its cations' strongest Bragg peak is over half a perfect crystal's. Glassy ones have 0.15 to 0.4 of it, and some lie between.", "The hybrid's gaps of these glasses can miss those of real films by about 2 eV either way. Silica's is 9.9 eV against a measured 8.9 (Afanas'ev and Stesmans, 2000)."], "quench_ps": 13.8, "partly_crystallised": false, "density_g_cm3": 8.569, "optical_permittivity_zz": 4.044, "gap_ev": {"r2scan": 4.522, "hse06": 5.593, "dielectric_dependent_pbe0": 6.321, "dielectric_dependent_pbe0_with_vibrations": 5.755}, "cations": {"Hf": {"anions_around": 6.5, "median_bond_angstrom": 2.126}, "Mg": {"anions_around": 5.0, "median_bond_angstrom": 2.053}}, "largest_force_left_ev_angstrom": 0.045, "structure_from_learned_potential": {"lattice_angstrom": [[10.638, 0.0, 0.0], [0.0, 10.638, 0.0], [0.0, 0.0, 10.638]], "sites_fractional": [["Hf", 0.2728, 0.3997, 0.6872], ["O", 0.9771, 0.3442, 0.1198], ["O", 0.4454, 0.4864, 0.6387], ["O", 0.0108, 0.4754, 0.8615], ["Hf", 0.8257, 0.6441, 0.4854], ["Hf", 0.8045, 0.2064, 0.3941], ["Mg", 0.1831, 0.4119, 0.3781], ["Hf", 0.7057, 0.8193, 0.7985], ["O", 0.8096, 0.0259, 0.4711], ["O", 0.7861, 0.8988, 0.1675], ["O", 0.1749, 0.502, 0.5426], ["Hf", 0.4207, 0.6775, 0.7206], ["O", 0.2718, 0.0531, 0.732], ["O", 0.32, 0.0429, 0.4534], ["O", 0.5398, 0.8515, 0.6791], ["Hf", 0.1366, 0.6901, 0.514], ["Hf", 0.9294, 0.3479, 0.633], ["O", 0.1118, 0.2892, 0.6718], ["Hf", 0.2147, 0.134, 0.9128], ["Mg", 0.6914, 0.1693, 0.6875], ["O", 0.2729, 0.711, 0.0693], ["O", 0.047, 0.7413, 0.9142], ["O", 0.5517, 0.076, 0.5924], ["O", 0.5169, 0.3575, 0.4081], ["Mg", 0.6448, 0.4669, 0.6561], ["Hf", 0.8732, 0.4876, 0.1951], ["O", 0.7968, 0.674, 0.8982], ["O", 0.8957, 0.1089, 0.2618], ["Hf", 0.2391, 0.0949, 0.2681], ["Hf", 0.9023, 0.7666, 0.0572], ["Hf", 0.6721, 0.913, 0.5306], ["O", 0.0914, 0.9809, 0.9017], ["O", 0.4045, 0.1883, 0.2651], ["O", 0.3313, 0.4847, 0.3096], ["Hf", 0.3533, 0.8535, 0.4162], ["Hf", 0.9227, 0.058, 0.8301], ["O", 0.7764, 0.7716, 0.6305], ["Hf", 0.4115, 0.8603, 0.0404], ["O", 0.5499, 0.9174, 0.1462], ["O", 0.0546, 0.7271, 0.6802], ["Hf", 0.6484, 0.5676, 0.9692], ["O", 0.9685, 0.2299, 0.4956], ["O", 0.8316, 0.9076, 0.9291], ["O", 0.0441, 0.209, 0.9049], ["O", 0.852, 0.2444, 0.7718], ["Mg", 0.1686, 0.7851, 0.1987], ["Hf", 0.5704, 0.29, 0.2296], ["O", 0.1707, 0.1328, 0.1017], ["O", 0.5339, 0.8854, 0.4077], ["O", 0.749, 0.3487, 0.2684], ["O", 0.0352, 0.0182, 0.6709], ["O", 0.5013, 0.654, 0.2841], ["Hf", 0.4725, 0.5426, 0.4348], ["O", 0.5912, 0.6472, 0.7931], ["Hf", 0.9078, 0.3363, 0.9431], ["Hf", 0.1506, 0.8735, 0.7551], ["O", 0.5912, 0.1841, 0.0694], ["O", 0.3303, 0.2585, 0.5747], ["O", 0.7596, 0.9994, 0.7256], ["O", 0.9837, 0.7582, 0.4343], ["O", 0.6102, 0.4143, 0.8429], ["O", 0.3958, 0.6918, 0.5328], ["O", 0.0099, 0.6058, 0.1122], ["O", 0.2318, 0.8472, 0.5758], ["O", 0.0924, 0.0058, 0.3885], ["Hf", 0.145, 0.1317, 0.5442], ["O", 0.7424, 0.305, 0.5678], ["Hf", 0.4545, 0.0022, 0.7686], ["Hf", 0.1478, 0.5804, 0.9624], ["O", 0.3255, 0.2937, 0.857], ["Hf", 0.4595, 0.1779, 0.4602], ["O", 0.9209, 0.5153, 0.376], ["Hf", 0.9198, 0.9276, 0.3337], ["O", 0.0144, 0.8651, 0.175], ["O", 0.1737, 0.2356, 0.3764], ["O", 0.5177, 0.4286, 0.0873], ["Hf", 0.6902, 0.0104, 0.05], ["O", 0.8616, 0.5263, 0.6451], ["O", 0.2721, 0.5702, 0.8001], ["Mg", 0.6361, 0.7844, 0.2492], ["O", 0.5778, 0.9163, 0.9122], ["O", 0.3089, 0.9135, 0.2201], ["O", 0.8377, 0.14, 0.9964], ["O", 0.6269, 0.1495, 0.3506], ["O", 0.6525, 0.568, 0.4943], ["O", 0.5067, 0.6802, 0.0305], ["O", 0.2294, 0.7197, 0.352], ["Hf", 0.504, 0.2908, 0.9295], ["O", 0.7582, 0.7985, 0.3896], ["O", 0.3385, 0.8246, 0.8254], ["Hf", 0.3847, 0.5634, 0.1464], ["O", 0.3727, 0.0333, 0.9597], ["O", 0.5575, 0.1578, 0.815], ["Mg", 0.9882, 0.1572, 0.1171], ["O", 0.7609, 0.6465, 0.1433], ["O", 0.2512, 0.465, 0.0606], ["Mg", 0.9389, 0.6322, 0.7816], ["O", 0.7738, 0.436, 0.026]]}, "structure_after_r2scan": {"lattice_angstrom": [[10.556, -0.345, 0.242], [-0.345, 10.631, -0.097], [0.242, -0.097, 10.682]], "sites_fractional": [["Hf", 0.2711, 0.3806, 0.699], ["O", 0.9761, 0.3633, 0.1061], ["O", 0.4363, 0.4825, 0.6359], ["O", 0.013, 0.4747, 0.8489], ["Hf", 0.8228, 0.6558, 0.4842], ["Hf", 0.8128, 0.2198, 0.3865], ["Mg", 0.1578, 0.386, 0.397], ["Hf", 0.7035, 0.8193, 0.7972], ["O", 0.8159, 0.0445, 0.4744], ["O", 0.786, 0.9077, 0.1592], ["O", 0.138, 0.4896, 0.5621], ["Hf", 0.4175, 0.6705, 0.7192], ["O", 0.2749, 0.0436, 0.7372], ["O", 0.3366, 0.0289, 0.45], ["O", 0.539, 0.8473, 0.6783], ["Hf", 0.1329, 0.6839, 0.5168], ["Hf", 0.9502, 0.3677, 0.6172], ["O", 0.1131, 0.2643, 0.6566], ["Hf", 0.2133, 0.1279, 0.9267], ["Mg", 0.7012, 0.1706, 0.6847], ["O", 0.2682, 0.7049, 0.0748], ["O", 0.0547, 0.7419, 0.9105], ["O", 0.5579, 0.0734, 0.5902], ["O", 0.5183, 0.3585, 0.4028], ["Mg", 0.6525, 0.4613, 0.6459], ["Hf", 0.867, 0.5005, 0.1837], ["O", 0.7945, 0.6803, 0.8938], ["O", 0.9167, 0.1163, 0.2648], ["Hf", 0.2414, 0.0864, 0.2734], ["Hf", 0.9021, 0.7822, 0.053], ["Hf", 0.675, 0.9191, 0.5324], ["O", 0.0814, 0.9822, 0.906], ["O", 0.4123, 0.1783, 0.2633], ["O", 0.3161, 0.4706, 0.3205], ["Hf", 0.3583, 0.8404, 0.4089], ["Hf", 0.9263, 0.0639, 0.8222], ["O", 0.7741, 0.7837, 0.6271], ["Hf", 0.4079, 0.8566, 0.0472], ["O", 0.5463, 0.9178, 0.1506], ["O", 0.0466, 0.7257, 0.68], ["Hf", 0.6427, 0.5705, 0.9695], ["O", 0.9761, 0.3165, 0.4429], ["O", 0.8303, 0.9122, 0.9234], ["O", 0.0528, 0.2152, 0.9085], ["O", 0.8664, 0.246, 0.7604], ["Mg", 0.1468, 0.7619, 0.2066], ["Hf", 0.5735, 0.2886, 0.2232], ["O", 0.1744, 0.1417, 0.1136], ["O", 0.5415, 0.8785, 0.4099], ["O", 0.7548, 0.3482, 0.2575], ["O", 0.0377, 0.0042, 0.6751], ["O", 0.492, 0.6558, 0.2917], ["Hf", 0.4638, 0.5363, 0.4372], ["O", 0.5819, 0.6504, 0.8007], ["Hf", 0.9025, 0.3348, 0.9354], ["Hf", 0.148, 0.8643, 0.7652], ["O", 0.5928, 0.1848, 0.0618], ["O", 0.3514, 0.2428, 0.5978], ["O", 0.7576, 0.0045, 0.7283], ["O", 0.9916, 0.7657, 0.4391], ["O", 0.6072, 0.4172, 0.8368], ["O", 0.3744, 0.6813, 0.535], ["O", 0.011, 0.6254, 0.1122], ["O", 0.23, 0.8492, 0.5713], ["O", 0.0984, 0.0025, 0.4016], ["Hf", 0.1788, 0.1002, 0.5624], ["O", 0.7519, 0.3054, 0.5643], ["Hf", 0.4562, 0.9958, 0.7708], ["Hf", 0.1474, 0.5779, 0.965], ["O", 0.3266, 0.2891, 0.8618], ["Hf", 0.4693, 0.1744, 0.4597], ["O", 0.9019, 0.5424, 0.3583], ["Hf", 0.9278, 0.9373, 0.3389], ["O", 0.0168, 0.8717, 0.1786], ["O", 0.2047, 0.2175, 0.4067], ["O", 0.5103, 0.426, 0.0915], ["Hf", 0.689, 0.0126, 0.0472], ["O", 0.8563, 0.5317, 0.6401], ["O", 0.2709, 0.5592, 0.8048], ["Mg", 0.6371, 0.7904, 0.2509], ["O", 0.5733, 0.9162, 0.9131], ["O", 0.303, 0.906, 0.2236], ["O", 0.8377, 0.1467, 0.9959], ["O", 0.632, 0.1529, 0.3442], ["O", 0.6427, 0.5775, 0.4984], ["O", 0.5024, 0.6766, 0.0403], ["O", 0.2265, 0.7021, 0.3478], ["Hf", 0.5055, 0.2882, 0.9293], ["O", 0.7668, 0.8088, 0.3866], ["O", 0.3316, 0.8161, 0.8218], ["Hf", 0.3717, 0.5571, 0.1572], ["O", 0.3662, 0.0241, 0.963], ["O", 0.5588, 0.1575, 0.8131], ["Mg", 0.9942, 0.1789, 0.1129], ["O", 0.7571, 0.6538, 0.1354], ["O", 0.2405, 0.4623, 0.0605], ["Mg", 0.9362, 0.6253, 0.7858], ["O", 0.7702, 0.4405, 0.0138]]}, "run_times": ["r²SCAN and HSE06 on the channel's crystal in our DFT code (8 atoms): 26 s on 16 vCPUs (Intel Xeon).", "melt, quench and vibrations of the glass with PET-MAD, 6 runs (98 atoms): 1,162 to 2,651 s each on 4 vCPUs (AMD EPYC, Intel Xeon).", "r²SCAN relaxation of the glass in our DFT code, 6 runs (98 atoms): 187 to 298 s each on 16 vCPUs (AMD EPYC).", "levels of the glass in our DFT code, once with HSE06 and twice with dielectric-dependent PBE0, 6 runs (98 atoms): 358 to 426 s each on 16 vCPUs (AMD EPYC).", "melt and quench of the insulator on the channel with PET-MAD, 10 runs (216 atoms): 717 to 1,215 s each on 16 vCPUs (AMD EPYC, Intel Xeon).", "r²SCAN relaxation of the stack in our DFT code, 10 runs (216 atoms): 126 to 201 s each on 16 vCPUs (AMD EPYC, Intel Xeon)."]}